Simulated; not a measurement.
{"formula": "Sc3FeGe3", "space_group": "C2/m", "property": "magnetic ground state among collinear orders", "method": {"name": "r²SCAN", "program": "dft", "known_error": "On metals of V to Ni other than oxides and halides in our tests, it told rightly whether a magnet has a net moment or is an antiferromagnet in 82 of 96, made strong magnets' net moments 14% too large on average, and gave moments to 13 of 22 that have no magnetic order. Its competing phases and elements may have used any of our builds. Put on one zero, their energies agreed within 0.13 meV per atom in nine of ten, but about one magnetic run in fifty ended in another state."}, "notes": ["The moments are spins alone, and a site's is that within a sphere whose radius is about 0.4 of its atom's shortest bond.", "A label such as Sc1 counts that element's sites, in the structure's order.", "r²SCAN puts the magnetic metals Cr, Fe and Co too low in energy beside many of their compounds, so one that has been made can seem unstable, most of all where that element is among its competing phases.", "Plain r²SCAN's moments in the antiferromagnetic metals that we tested were about right where the measured ones are large, but 1 to 2 μB too high where those are about 2 μB or less. Plain r²SCAN also gives moments, small or large, to many metals that have no magnetic order."], "caution": "Some of these results are doubtful; see the notes after them.", "values": {"magnetic_order": "antiferromagnetic", "kind_of_order_is_decided_in_this_method": true, "net_moment_μB_per_formula_unit": 0.0, "site_moments_μB": {"Sc1": [0.04, -0.04], "Fe": [2.27, -2.27]}, "list_of_orders": [{"order": "spins opposed in all of the Fe–Fe pairs at 3.06 Å, all at 5.11 Å and none at 10.18 Å", "energy_meV_per_magnetic_atom": -15.5}, {"order": "spins opposed in all of the Fe–Fe pairs at 3.06 Å, all at 5.11 Å and all at 10.18 Å", "energy_meV_per_magnetic_atom": -15.1}, {"order": "the ground state's order (spins opposed in half of the Fe–Fe pairs at 3.06 Å, none at 5.11 Å and none at 10.18 Å)", "energy_meV_per_magnetic_atom": -3.3}, {"order": "parallel spins", "energy_meV_per_magnetic_atom": 0}]}, "structure": {"cell": {"a": 10.117, "b": 4.032, "c": 13.139, "beta": 110.29}, "sites": [["Sc", "4i", 0.0267, 0, 0.3793], ["Sc", "4i", 0.0974, 0, 0.9207], ["Sc", "4i", 0.2425, 0, 0.2263], ["Fe", "4i", 0.2602, 0, 0.5926], ["Ge", "4i", 0.3641, 0, 0.4509], ["Ge", "4i", 0.3717, 0, 0.9254], ["Ge", "4i", 0.4631, 0, 0.7627]], "relaxed_in": "r²SCAN", "starting_structure": "a calculated one from the Alexandria database"}, "ground_state": {"method": "r²SCAN", "program": "dft", "energy_above_hull_meV_per_atom": 27}, "notes_on_the_results": {"notes": ["By their coarse meshes of k-points, the list's energies can be several meV off.", "Spins are opposed in half of the Fe–Fe pairs at 3.11 Å and in all at 4.03 Å. The spins form (1 1 −1) layers 1.2 to 2.5 Å apart, two up and two down.", "This is the lowest state found from 13 collinear starts. The list's distances and energies, per Fe, are from rougher runs with fewer k-points, on the structure relaxed from parallel spins. With the two compared states relaxed and with the full k-points, this state lies 44 meV per Fe below parallel spins. The order that is lowest in the list ends 7.8 meV per Fe above this one. The list leaves out further states, from +0.8 up.", "In its magnetic order, a distortion shifts atoms by up to 0.03 Å, which is averaged out in the structure that is given."]}}